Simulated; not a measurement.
{"formula": "C6H6NO6P", "space_group": "P2_1", "property": "band gap under pressure", "method": {"name": "r²SCAN+rVV10, from cells of slightly less and more volume with the shape and atoms relaxed, at 0 K", "program": "dft", "known_error": "In our tests of r²SCAN on nine mostly stiff crystals without moments, the gap's dE/d ln V was on average 1.0 eV from the measured one and its dE/dP 7 meV per GPa, though a soft crystal's error per GPa can be many times that."}, "notes": ["Its molecules, chains or layers are only weakly bound to one another, so the modulus, and any slope per GPa, is rough.", "The remaining notes are on the crystal's structure and ground state.", "In a crystal of molecules, the gap in r²SCAN+rVV10 was typically 35 to 45% narrower than by G₀W₀ in our tests."], "values": {"gap_slope_with_pressure_meV_per_GPa": -129, "gap_slope_with_log_volume_eV": 2.13, "least_direct_gap_slope_with_log_volume_eV": 2.13, "hydrostatic_bulk_modulus_GPa": 16.5}, "structure": {"cell": {"a": 5.302, "b": 6.157, "c": 12.225, "beta": 103.23}, "sites": [["C", "2a", -0.0024, -0.0005, 0.3417], ["C", "2a", 0.0925, 0.8004, 0.385], ["C", "2a", 0.1045, 0.0964, 0.2602], ["C", "2a", 0.2917, 0.7052, 0.3453], ["C", "2a", 0.3018, 1, 0.2195], ["C", "2a", 0.3957, 0.8001, 0.2625], ["H", "2a", 0.0142, 0.7209, 0.4487], ["H", "2a", 0.1558, 0.5814, 0.6294], ["H", "2a", 0.18, 0.2056, 0.948], ["H", "2a", 0.2501, 0.5843, 0.9937], ["H", "2a", 0.3864, 0.0829, 0.1584], ["H", "2a", 0.4492, 0.2202, 0.7658], ["P", "2a", 0.0813, 0.8719, 0.9016], ["O", "2a", 0.0145, 0.3028, 0.2256], ["O", "2a", 0.1325, 0.3752, 0.0363], ["O", "2a", 0.1991, 0.0963, 0.8888], ["O", "2a", 0.3051, 0.7161, 0.9563], ["O", "2a", 0.3057, 0.4151, 0.4658], ["O", "2a", 0.419, 0.921, 0.6403], ["N", "2a", 0.4003, 0.5002, 0.3937]], "relaxed_in": "r²SCAN+rVV10", "starting_structure": "a measured one from the Crystallography Open Database"}, "ground_state": {"method": "r²SCAN+rVV10", "program": "dft", "energy_above_hull_meV_per_atom": 345, "band_gap_eV": 2.9, "magnetic_order": "none"}, "notes_on_the_results": {"notes": ["With 2% less and more volume (steps of 0.02 in ln V), and the shape and atoms relaxed, the pressure changes by +0.36 and −0.30 GPa, which is a bulk modulus of 16.5 GPa. Each 1% of volume changes a by 0.36%, b by 0.19% and c by 0.41%, and the angles too.", "The r²SCAN+rVV10 gap changes by −43 meV when squeezed and by +42 meV when stretched, so dE/d ln V is 2.13 eV and dE/dP is −129.3 meV per GPa.", "The gap stays direct, so the least direct gap has nearly the same slope."]}, "run_times": {"this_property": ["r²SCAN+rVV10 relaxation in a fixed cell, 7 runs (40 atoms, 96 k-points): from 37 s (2 steps) to 1.7 min (7 steps) on 16 vCPUs, summing to 7.5 min.", "r²SCAN+rVV10 single point with band energies, 3 runs (40 atoms): from 13 s (24 k-points, bands at 34 k-points) to 22 s (30 k-points, bands at 40 k-points) on 16 vCPUs (Intel Xeon), summing to 51 s.", "Together these used 2.2 vCPU-hours."]}}